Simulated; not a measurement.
{"formula": "Ba2GdInSe5", "space_group": "Cmc2_1", "property": "Bader charges", "method": {"name": "r²SCAN+rVV10, with Bader's analysis of the density", "program": "our DFT code", "known_error": "In our tests on over 100 crystals, our DFT code's and VASP's mean charges of an element differed by 0.01 e in the median, and by about 0.3 e at most, in perchlorates, where our DFT code's match a calculation with all the electrons."}, "notes": ["Sites are numbered by element in the order of the structure's list, and are given only where an element's atoms differ by 0.05 e or more.", "A Bader charge is not an oxidation state: in a salt it's usually smaller, and in an alloy it also counts how the atoms share the space.", "Our own script averages the atoms' charges, and gives any maximum of the density on a bond between two like atoms of a non-metal or metalloid to those atoms.", "The remaining notes are on the crystal's structure and ground state.", "The gap in r²SCAN+rVV10 is typically 20 to 30% too narrow, by our tests.", "r²SCAN+rVV10 can choose the wrong magnetic order, or give one to a crystal that really has none."], "structure": {"cell": {"a": 4.289, "b": 18.856, "c": 13.31}, "sites": [["Ba", "4a", 0, 0.1169, 0], ["Ba", "4a", 0, 0.1318, 0.3677], ["Gd", "4a", 0, 0.2106, 0.6645], ["In", "4a", 0, 0.4483, 0.2447], ["Se", "4a", 0, 0.049, 0.6316], ["Se", "4a", 0, 0.291, 0.0228], ["Se", "4a", 0, 0.3136, 0.3144], ["Se", "4a", 0, 0.3576, 0.6813], ["Se", "4a", 0, 0.4949, 0.9164]], "relaxed_in": "r²SCAN+rVV10", "starting_structure": "a measured one from the Crystallography Open Database"}, "values": {"mean_charges_e": {"Ba": 1.46, "Gd": 1.85, "In": 1.09, "Se": -1.17}, "charges_of_unlike_sites_e": {"Se1": -0.92, "Se2": -1.3, "Se3": -1.23, "Se4": -1.33, "Se5": -1.08}, "mean_basin_volumes_Å3": {"Ba": 27.0, "Gd": 17.7, "In": 20.0, "Se": 35.5}}, "ground_state": {"method": "r²SCAN+rVV10", "program": "our DFT code", "energy_above_hull_meV_per_atom": 0, "magnetic_order": "antiferromagnetic"}, "run_times": {"this_property": ["Our DFT code, r²SCAN+rVV10 single point with Bader charges (36 atoms, 40 k-points, spin-polarised): 5.8 min on 16 vCPUs (AMD EPYC)."]}}